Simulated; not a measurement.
{"material": "amorphous SiO₂/largely crystalline HfO₂ with an oxide layer of 50% Pm and 50% Zr, at 3.6×10¹⁴ cations/cm²", "family": "thinner and thicker dipole layers between amorphous silica and largely crystalline hafnia", "design": {"dopant": "Pm", "codopant": "Zr", "share": 50, "cations": 4}, "added_cations_1e14_per_cm2": {"Pm": 1.81, "Zr": 1.81}, "method": "Learned potentials made this structure. NEP89 quenched the two films, and PET-MAD relaxed them, and then, with every mass set to 25 u, melted the middle of the stack at 5000 K, held it at 3200 K for 4.5 ps, cooled it to 1400 K in 9 ps and then to 100 K, and relaxed it. r²SCAN in our DFT code at 500 eV (PAW, Γ point, dipole correction) then relaxed it for up to 12 steps, towards 0.12 eV/Å. Atoms tagged 0 stayed where the potentials put them, and those tagged 2 moved as one body. The undoped stacks' and crystalline oxides' values were calculated beforehand in our DFT code, with the same PAW files. A threshold shift is the vacuum step of a blank, which is the same stack with a layer of HfO₂, less this stack's. The learned potential is poor for open 4f shells, so it melted La in place of Pm, and only the DFT relaxation tells the two apart. There Pm is trivalent, with its 4f electrons held in the core, so their levels are left out of the gap. The blank's layer has as many cations as this one. What HSE06 adds to the blank is taken from a blank with eight. No cell was tested for whether bonds still join the silica to the hafnia.", "check_against_measurements": "At this dose the method failed its check. With La, Al and Y, mean shifts from the blank were 0.165 V off, where predicting no shift gives 0.166, though the three came out in the measured order. From the stack with no layer, which wasn't the check's zero, they were 0.05 V off. The measured values were interpolated or scaled from other doses, and the other elements and quantities are unchecked at this one. No measured shift was compared for Pm. No measured shift was compared for Zr.", "limits": "There is no silicon channel, gate metal or fixed charge, and the layer was put at the interface by hand. The potentials have no explicit long-range electrostatics. PET-MAD's energies favour large dipoles more than r²SCAN's do, so it probably exaggerates differences between layers. The slab's free faces can set its gap. The melt's height is fixed by an assumed volume for each oxide, which the added thickness mostly repeats.", "note": "This is one small glass. Its step scatters from glass to glass by 0.6 to 1.2 V, depending on the layer, so only the mean of many is a prediction. A state's shares are as our DFT code divides it among the atoms, and another division would give other shares.", "caution": "Some of these results are doubtful; see the notes after them.", "zero_of_the_shifts": "The blank only adds HfO₂ to HfO₂, which should shift nothing, yet its vacuum step lies 0.21 ± 0.05 V from that of the stack with no layer, for an unknown cause. So the zero of these shifts is unsure by about that much, and those from the blank were mostly more negative than the measured ones.", "threshold_shift_of_all_cells_V": {"mean": -0.258, "standard_error": 0.069, "cells": 127, "mean_from_the_stack_with_no_layer": -0.045}, "r2SCAN": {"vacuum_step_hafnia_less_silica_eV": -1.92, "slab_gap_eV": 4.507, "highest_filled_state_shares": {"Si": 0.03, "O": 0.95, "Hf": 0.01, "Zr": 0.0, "Pm": 0.01}, "lowest_empty_state_shares": {"Si": 0.0, "O": 0.43, "Hf": 0.44, "Zr": 0.11, "Pm": 0.01}, "threshold_shift_V": 0.909, "largest_force_left_eV_per_angstrom": 0.219, "dopants": {"Pm": {"effective_coordination_number": 4.64, "oxygen_bond_angstrom": 2.303, "share_of_its_oxygens_on_Si": 0.44, "share_of_its_oxygens_on_Hf": 0.56}, "Zr": {"effective_coordination_number": 4.87, "oxygen_bond_angstrom": 2.035, "share_of_its_oxygens_on_Si": 0.36, "share_of_its_oxygens_on_Hf": 0.64}}, "Si_O_Si_bridges": 45, "oxygens_on_one_Si": 6, "O_O_bonds": 0}, "structure_from_the_learned_potentials": {"cell_angstrom": [10.5, 10.5, 28.0], "elements": "Si O Si Si Si O O O O Si O O Si O O O O O Si O O Si O O Si Si O Si O Si O O O O Si O O Si O Si O O O Si Si O Si Si Si O Si O O O Si O O O O O O O O Si O O O O O Si O O Hf O Hf O O O O O O Hf O O O Hf Hf O Hf O O Hf Hf Hf O O Hf O Hf O O Hf Hf Hf O Hf O O O Hf O O Hf Hf Hf O O O O O O Hf O O Hf O O O O O O O O O O Hf O O Hf Hf O O O O O Zr O O O O Pm Pm O Zr O", "tags": "00001001110001000001110011011001110110111000011011000011100110111100100022121212221221212222211121112112212222112212212112211122222111111211111111111111111", "positions_angstrom": [[8.664, 9.329, 6.328], [10.185, 8.838, 6.267], [7.684, 6.596, 6.181], [7.259, 2.282, 8.607], [7.729, 6.976, 11.567], [2.057, 10.131, 6.249], [5.978, 1.662, 7.813], [2.625, 5.385, 11.274], [3.935, 7.529, 12.074], [2.827, 2.392, 9.168], [9.453, 3.037, 5.334], [3.985, 9.291, 7.724], [4.941, 5.082, 6.354], [10.031, 10.308, 9.614], [10.035, 4.465, 7.583], [1.264, 8.725, 8.313], [8.048, 9.364, 7.848], [1.68, 3.224, 8.38], [7.469, 8.053, 8.647], [5.41, 9.681, 13.231], [3.53, 7.318, 9.527], [2.118, 0.695, 11.572], [6.226, 5.941, 5.838], [8.746, 0.332, 5.718], [5.271, 4.407, 9.3], [3.786, 6.423, 10.874], [8.416, 2.32, 7.492], [8.967, 0.716, 10.475], [4.173, 3.235, 9.38], [5.539, 1.998, 6.267], [4.389, 0.881, 5.997], [0.401, 6.089, 12.463], [0.385, 8.193, 10.965], [7.633, 1.162, 9.685], [3.386, 0.126, 7.038], [2.41, 2.01, 10.678], [0.427, 4.989, 9.999], [2.026, 5.938, 6.202], [8.497, 10.482, 11.806], [5.137, 8.673, 11.964], [6.749, 3.697, 9.259], [6.88, 1.986, 5.345], [7.811, 8.13, 5.58], [4.512, 8.522, 9.025], [0.859, 4.606, 8.497], [9.671, 2.176, 10.774], [10.364, 2.322, 12.237], [1.22, 8.806, 6.691], [1.072, 5.009, 11.481], [5.074, 5.441, 10.552], [9.922, 4.499, 5.954], [8.8, 5.603, 5.559], [1.813, 5.718, 7.802], [5.887, 7.891, 8.507], [10.47, 7.653, 12.434], [0.821, 3.626, 12.259], [6.392, 7.682, 12.06], [4.932, 5.23, 7.958], [3.539, 5.602, 5.736], [2.031, 10.004, 10.479], [0.743, 0.963, 12.405], [0.9, 5.006, 5.438], [4.932, 9.315, 10.446], [0.771, 9.271, 9.783], [8.031, 7.728, 10.13], [7.748, 5.401, 11.835], [4.967, 3.49, 6.043], [1.839, 7.519, 5.948], [0.266, 8.195, 13.929], [8.409, 1.913, 5.92], [7.998, 6.759, 7.795], [3.024, 1.074, 8.282], [6.3, 5.292, 21.14], [7.412, 3.542, 20.85], [4.778, 0.057, 18.563], [10.133, 0.04, 20.652], [0.951, 0.046, 17.058], [7.742, 1.793, 22.664], [5.972, 3.678, 16.981], [4.934, 1.789, 22.616], [10.132, 3.535, 20.648], [3.636, 0.039, 22.239], [8.496, 7.082, 17.076], [2.164, 0.038, 20.847], [7.414, 0.044, 20.85], [1.933, 8.642, 17.041], [1.048, 1.789, 21.129], [6.031, 5.3, 18.977], [1.05, 8.789, 21.131], [2.492, 8.79, 22.661], [2.491, 1.792, 22.655], [8.888, 3.539, 22.237], [1.05, 5.288, 21.13], [9.824, 3.506, 18.511], [8.75, 1.791, 18.682], [7.006, 1.894, 15.007], [6.301, 8.793, 21.138], [3.519, 5.289, 18.902], [7.308, 5.296, 17.303], [8.456, 3.556, 16.932], [4.884, 0.042, 20.656], [4.622, 7.062, 18.486], [9.88, 7.094, 18.587], [8.887, 0.042, 22.239], [7.744, 5.29, 22.666], [2.012, 1.932, 17.183], [10.186, 1.79, 22.608], [4.934, 5.291, 22.614], [2.162, 7.039, 20.848], [6.298, 1.792, 21.139], [5.837, 10.418, 16.852], [3.112, 1.333, 15.629], [3.636, 7.038, 22.24], [3.634, 3.539, 22.239], [9.912, 0.107, 18.476], [10.131, 7.038, 20.648], [4.934, 8.789, 22.611], [0.768, 5.385, 18.989], [2.491, 5.289, 22.66], [0.799, 8.663, 18.925], [6.044, 1.804, 18.885], [8.89, 7.04, 22.239], [7.744, 8.796, 22.665], [7.93, 8.629, 15.221], [4.669, 3.553, 18.498], [3.508, 1.651, 18.515], [4.883, 7.04, 20.655], [10.186, 5.287, 22.605], [4.883, 3.54, 20.656], [2.163, 3.541, 20.843], [10.186, 8.785, 22.607], [2.814, 9.043, 15.306], [3.101, 6.892, 17.034], [8.747, 5.287, 18.762], [3.507, 8.998, 18.306], [7.296, 8.851, 17.258], [0.77, 1.816, 18.972], [7.412, 7.043, 20.855], [7.268, 1.882, 17.051], [2.072, 5.237, 17.474], [6.013, 8.812, 18.997], [8.753, 8.876, 18.732], [0.728, 3.584, 17.016], [3.223, 3.674, 17.026], [6.004, 7.052, 17.05], [3.821, 10.43, 14.495], [0.488, 7.072, 16.732], [8.194, 5.574, 15.051], [3.174, 0.371, 12.709], [8.458, 0.116, 16.886], [7.63, 3.948, 13.625], [7.849, 0.069, 13.9], [9.238, 2.389, 13.385], [9.292, 7.239, 15.114], [8.839, 7.61, 12.625]]}, "structure_after_r2SCAN": {"cell_angstrom": [10.5, 10.5, 28.0], "elements": "Si O Si Si Si O O O O Si O O Si O O O O O Si O O Si O O Si Si O Si O Si O O O O Si O O Si O Si O O O Si Si O Si Si Si O Si O O O Si O O O O O O O O Si O O O O O Si O O Hf O Hf O O O O O O Hf O O O Hf Hf O Hf O O Hf Hf Hf O O Hf O Hf O O Hf Hf Hf O Hf O O O Hf O O Hf Hf Hf O O O O O O Hf O O Hf O O O O O O O O O O Hf O O Hf Hf O O O O O Zr O O O O Pm Pm O Zr O", "tags": "00001001110001000001110011011001110110111000011011000011100110111100100022121212221221212222211121112112212222112212212112211122222111111211111111111111111", "positions_angstrom": [[8.664, 9.329, 6.328], [10.185, 8.838, 6.267], [7.684, 6.596, 6.181], [7.259, 2.282, 8.607], [7.738, 6.896, 11.454], [2.057, 10.131, 6.249], [5.978, 1.662, 7.813], [2.711, 5.31, 11.229], [3.999, 7.503, 12.057], [2.838, 2.419, 9.135], [9.453, 3.037, 5.334], [3.985, 9.291, 7.724], [4.941, 5.082, 6.354], [10.127, 10.455, 9.443], [10.035, 4.465, 7.583], [1.264, 8.725, 8.313], [8.048, 9.364, 7.848], [1.68, 3.224, 8.38], [7.469, 8.053, 8.647], [5.496, 9.748, 13.068], [3.525, 7.322, 9.525], [2.197, 0.862, 11.558], [6.226, 5.941, 5.838], [8.746, 0.332, 5.718], [5.29, 4.404, 9.284], [3.825, 6.409, 10.851], [8.416, 2.32, 7.492], [9.086, 0.766, 10.406], [4.212, 3.211, 9.374], [5.539, 1.998, 6.267], [4.389, 0.881, 5.997], [0.682, 6.3, 12.432], [0.354, 8.271, 10.811], [7.684, 1.227, 9.733], [3.386, 0.126, 7.038], [2.273, 2.155, 10.607], [0.455, 5.019, 10.01], [2.026, 5.938, 6.202], [8.732, 10.407, 11.696], [5.202, 8.643, 11.918], [6.768, 3.711, 9.225], [6.88, 1.986, 5.345], [7.811, 8.13, 5.58], [4.512, 8.522, 9.025], [0.859, 4.606, 8.497], [9.795, 2.2, 10.782], [10.412, 2.381, 12.271], [1.22, 8.806, 6.691], [1.134, 5.076, 11.478], [5.127, 5.457, 10.52], [9.922, 4.499, 5.954], [8.8, 5.603, 5.559], [1.813, 5.718, 7.802], [5.887, 7.891, 8.507], [10.553, 7.785, 12.298], [0.734, 3.782, 12.355], [6.455, 7.639, 12.038], [4.932, 5.23, 7.958], [3.539, 5.602, 5.736], [2.031, 10.094, 10.55], [0.908, 1.122, 12.532], [0.9, 5.006, 5.438], [4.962, 9.305, 10.421], [0.818, 9.391, 9.728], [8.063, 7.738, 10.098], [7.762, 5.319, 11.637], [4.967, 3.49, 6.043], [1.839, 7.519, 5.948], [0.176, 8.5, 13.742], [8.409, 1.913, 5.92], [7.998, 6.759, 7.795], [3.024, 1.074, 8.282], [5.888, 5.682, 20.434], [6.999, 3.932, 20.144], [4.276, 0.453, 17.883], [9.72, 0.429, 19.946], [0.562, 0.422, 16.32], [7.33, 2.182, 21.958], [5.585, 4.032, 16.331], [4.521, 2.179, 21.91], [9.72, 3.924, 19.942], [3.223, 0.429, 21.533], [8.063, 7.452, 16.551], [1.751, 0.428, 20.141], [7.001, 0.434, 20.144], [1.568, 9.022, 16.185], [0.636, 2.179, 20.423], [5.591, 5.705, 18.285], [0.638, 9.179, 20.426], [2.079, 9.18, 21.956], [2.078, 2.182, 21.949], [8.475, 3.929, 21.531], [0.637, 5.678, 20.424], [9.426, 3.85, 17.787], [8.332, 2.149, 18.003], [6.496, 2.136, 14.377], [5.888, 9.183, 20.432], [3.088, 5.691, 18.206], [6.901, 5.66, 16.616], [8.065, 3.832, 16.133], [4.472, 0.432, 19.95], [4.192, 7.456, 17.774], [9.515, 7.466, 17.934], [8.475, 0.431, 21.533], [7.332, 5.68, 21.96], [1.637, 2.315, 16.522], [9.773, 2.18, 21.902], [4.522, 5.68, 21.908], [1.75, 7.429, 20.142], [5.885, 2.182, 20.433], [5.392, 10.751, 16.149], [2.974, 1.63, 15.265], [3.224, 7.428, 21.534], [3.221, 3.929, 21.533], [9.542, 0.464, 17.76], [9.718, 7.428, 19.942], [4.521, 9.179, 21.906], [0.358, 5.744, 18.308], [2.078, 5.679, 21.954], [0.381, 9.066, 18.193], [5.618, 2.146, 18.188], [8.477, 7.429, 21.534], [7.331, 9.185, 21.959], [7.675, 8.94, 14.676], [4.236, 3.963, 17.815], [3.061, 2.09, 17.963], [4.47, 7.429, 19.949], [9.773, 5.677, 21.899], [4.47, 3.929, 19.95], [1.75, 3.931, 20.137], [9.773, 9.174, 21.902], [2.808, 9.449, 14.743], [2.696, 7.268, 16.323], [8.342, 5.573, 18.045], [3.052, 9.392, 17.59], [6.9, 9.193, 16.637], [0.352, 2.186, 18.267], [7.0, 7.433, 20.149], [6.843, 2.228, 16.448], [1.648, 5.629, 16.771], [5.568, 9.22, 18.305], [8.345, 9.293, 18.08], [0.323, 3.96, 16.304], [2.816, 4.066, 16.346], [5.599, 7.444, 16.366], [4.054, 10.835, 14.284], [0.102, 7.332, 16.124], [7.739, 5.909, 14.622], [3.499, 0.783, 12.444], [8.05, 0.497, 16.172], [7.601, 4.007, 13.479], [7.717, 0.365, 13.569], [9.195, 2.39, 13.34], [8.968, 7.504, 14.643], [8.935, 7.456, 12.464]]}, "notes_on_the_results": {"known_limit": "Where our DFT code holds a lanthanide's 4f shell in the core, it uses pslibrary's PAW files with an added f projector. That projector was set by agreement with VASP, so a repeat in VASP isn't wholly independent. "}, "run_times": ["melt and quench of 2 cells with the learned potential PET-MAD, 64 runs (155 atoms): 2,363 to 4,359 s each on 4 vCPUs (AMD EPYC, Intel Xeon).", "r²SCAN relaxation in our DFT code, 127 runs (155 atoms): 109 to 729 s each on 16 vCPUs (AMD EPYC, Intel Xeon).", "HSE06 single point in our DFT code, 4 runs (155 atoms): 402 to 594 s each on 16 vCPUs (AMD EPYC)."]}